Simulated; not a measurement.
{"formula": "K2Mg2AsP", "space_group": "P4mm", "property": "refractive index and optical absorption", "method": {"name": "r²SCAN+rVV10 by independent particles, moved to HSE06's gap, without excitons, local fields, phonons or spin–orbit coupling", "program": "dft", "known_error": "In our tests on 54 crystals with direct gaps over 1.2 eV, it missed the refractive index measured below the gap by 3% on average, while Abbe numbers were about a quarter too high, and absorption near the edge was often only half the measured."}, "notes": ["The onsets share the error of HSE06's gap. In our tests on 150 semiconductors to which it gave 1 to 4 eV, HSE06 missed the measured gap by 0.3 eV on average, and was up to about 1 eV too narrow in ionic ones.", "The remaining notes are on the crystal's structure and ground state.", "The gap in r²SCAN+rVV10 is typically 20 to 30% too narrow, by our tests."], "caution": "Some of these results are doubtful; see the notes after them.", "values": {"refractive_index_at_long_wavelengths": 2.46, "electronic_permittivity": 6.06, "refractive_index_at_589_nm": 2.73, "refractive_index_at_589_nm_by_polarisation": {"across c": 2.76, "along c": 2.69}, "birefringence_at_long_wavelengths": 0.036, "birefringence_at_589_nm": 0.072, "abbe_number": null, "onset_of_direct_absorption_at_1_per_μm_eV": 2.36, "onset_above_band_gap_eV": 0.09, "onset_of_direct_absorption_at_10_per_μm_eV": 3.27, "direct_absorption_at_589_nm_per_μm": 0, "efficiency_of_an_ideal_solar_cell_0.5_μm_thick_by_direct_absorption_percent": 14.1}, "structure": {"cell": {"a": 4.481, "c": 7.607}, "sites": [["K", "1a", 0, 0, 0], ["K", "1b", 0.5, 0.5, 0.2791], ["Mg", "2c", 0.5, 0, 0.645], ["As", "1a", 0, 0, 0.4495], ["P", "1b", 0.5, 0.5, 0.8278]], "relaxed_in": "r²SCAN+rVV10", "starting_structure": "a calculated one from the Open Quantum Materials Database"}, "ground_state": {"method": "r²SCAN+rVV10", "program": "dft", "energy_above_hull_meV_per_atom": 2, "magnetic_order": "none"}, "notes_on_the_results": {"notes": ["Every transition is moved up by 0.23 eV, which makes the least direct gap 2.31 eV, as in HSE06. The band gap in HSE06 is 2.27 eV, and without phonons nothing is absorbed between the two.", "The transition across r²SCAN+rVV10's least direct gap, at Γ, is allowed: its Kane energy 2|p|²/m is 5.73 eV, as a mean over polarisations (8.6 across c and 0.00 along c). That is summed over the 2 transitions within about 0.03 eV of the lowest.", "Some polarisation reaches 1 per μm at 2.34 eV, and at 2.78 eV all of them do, a spread of 0.44 eV. By axis, it is first reached at 2.34 eV across c and 2.78 eV along c.", "Up to 9 eV, the mean ε₂, smoothed by 0.1 eV, has peaks of 15 at 4.3 eV and 12 at 5.0 eV.", "The mean index rises by 0.2651 from 656 to 486 nm, for an Abbe number of 6.5, which doesn't count, since the crystal absorbs at or near those wavelengths.", "Sunlight (AM1.5G) offers 9.4 mA/cm² above the band gap of 2.27 eV, of which a film 500 nm thick on a mirror, with no reflection at its front, absorbs 7.8. With only the radiative loss of a perfect absorber with that gap, a film's efficiency would be 14.1%.", "Spin–orbit coupling, which is left out, narrows the band gap by 0.06 eV, and may move the onsets by as much."]}, "run_times": {"this_property": ["HSE06 single point with band energies (6 atoms, 75 k-points, bands at 1 k-point): 6 s on 16 vCPUs (AMD EPYC).", "r²SCAN+rVV10 single point with independent-particle optics (6 atoms, 100 k-points, 50-point k-mesh for the optics, 58 bands, k·p interpolation between the k-points): 35 s on 4 vCPUs (Intel Xeon).", "r²SCAN+rVV10 single point with independent-particle optics (6 atoms, 100 k-points, 1 k-point for the optics, 12 empty bands): 15 s on 4 vCPUs (AMD EPYC).", "Together these used 4.9 vCPU-minutes."]}}